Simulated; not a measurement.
{"formula": "La2IrPd3Ge4", "space_group": "P4mm", "property": "Mössbauer parameters", "of": {"nucleus": "193Ir"}, "method": {"name": "r²SCAN", "program": "dft", "known_error": "These runs use's own PAW data, which differ from the ground state's."}, "notes": ["Spin–orbit coupling is left out, which can move the gradients at and beside Ir. In our tests it moved some heavy elements' by next to nothing, and Bi's in Bi₂Se₃ by over half."], "structure": {"cell": {"a": 4.41, "c": 9.938}, "sites": [["La", "1a", 0, 0, 0], ["La", "1b", 0.5, 0.5, 0.4885], ["Ir", "1a", 0, 0, 0.3652], ["Pd", "1b", 0.5, 0.5, 0.1202], ["Pd", "2c", 0.5, 0, 0.7427], ["Ge", "1a", 0, 0, 0.6112], ["Ge", "1b", 0.5, 0.5, 0.8688], ["Ge", "2c", 0.5, 0, 0.2456]], "relaxed_in": "r²SCAN", "starting_structure": "a calculated one from the Materials Project"}, "values": {"sites": {"Ir": {"isomer_shift_mm_per_s": 0.38, "quadrupole_splitting_mm_per_s": 0.2, "Vzz_1e21_V_per_m2": 1.3, "asymmetry": 0, "Vzz_axis": "along c (towards a neighbouring Ge)"}}}, "ground_state": {"method": "r²SCAN", "program": "dft", "energy_above_hull_meV_per_atom": 4, "magnetic_order": "none"}, "notes_on_the_results": {"notes": ["The parameters are for atoms at rest. Velocities are for the γ ray of 73 keV. The splitting has the sign of eQVzz, for the ground level's tabulated quadrupole moment Q of +751 mb (Stone, IAEA, INDC(NDS)-0833, 2021).", "At Ir, a coarser mesh of k-points changes the quadrupole splitting by 0.02 mm/s.", "By Löwdin's projections in the DFT code, Ir's d orbitals hold 8.08 electrons, and dxy + dx²−y² − (dxz + dyz)/2 − dz² is −0.07, with z along the axis of Vzz. These counts move charge from anions to cations, so they compare only between sites with like neighbours, and to about 0.03 electron. A positive imbalance makes Vzz more positive, but uneven p orbitals, which aren't counted, often outweigh it.", "The isomer shift is against Ir metal, from the density at the nucleus by a straight line that is fitted to the measured shifts of 7 sites. So few sites make the known error itself unsure, and five of them are complex ions, which we calculated in salts of our own choice."]}, "run_times": {"this_property": ["r²SCAN single point with electric field gradients (10 atoms, 2,028 k-points): 4.6 min on 4 vCPUs (Intel Xeon).", "r²SCAN single point with electric field gradients on a coarser k-mesh as a check (10 atoms, 968 k-points): 99 s on 4 vCPUs (Intel Xeon).", "r²SCAN single point (10 atoms, 486 k-points): 58 s on 4 vCPUs (AMD EPYC).", "Together these used 29 vCPU-minutes."]}}